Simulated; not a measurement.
{"formula": "Li4Ta3NbO12", "space_group": "R3", "property": "band gap", "method": {"name": "HSE06, without phonons or spin–orbit coupling, but for the values that name the coupling", "program": "dft"}, "notes": ["Whether the gap is direct is left open, since the calculated cell is nearly 2 copies of a smaller one, whose bands it folds together.", "The change that spin–orbit coupling makes to the gap is from HSE06 made self-consistent with it."], "values": {"band_gap_eV": 5.21, "gap_type": null, "least_direct_gap_eV": null, "band_gap_with_spin_orbit_eV": 5.13}, "measured": ["Measured on LiNb0.25Ta0.75O3 (alloy, R3c): band gap 4.18 eV (diffuse reflectance)."], "structure": {"cell": {"a": 5.136, "c": 27.638}, "sites": [["Li", "3a", 0, 0, 0], ["Li", "3a", 0, 0, 0.2489], ["Li", "3a", 0, 0, 0.4987], ["Li", "3a", 0, 0, 0.7482], ["Ta", "3a", 0, 0, 0.1405], ["Ta", "3a", 0, 0, 0.3905], ["Ta", "3a", 0, 0, 0.8904], ["Nb", "3a", 0, 0, 0.6402], ["O", "9b", 0.0459, 0.7025, 0.3567], ["O", "9b", 0.0469, 0.3439, 0.1067], ["O", "9b", 0.0469, 0.3436, 0.6066], ["O", "9b", 0.0471, 0.703, 0.8567]], "relaxed_in": "r²SCAN", "starting_structure": "an ordered model of a disordered alloy, made by putting other elements into a structure from the Materials Project or the Crystallography Open Database and relaxing it with the learned potential PET-OMat"}, "ground_state": {"method": "r²SCAN", "program": "dft", "energy_above_hull_meV_per_atom": 1, "band_gap_eV": 4.15, "band_gap_with_spin_orbit_eV": 4.07, "magnetic_order": "none"}, "notes_on_the_results": {"on_the_method": {"known_error": "In our tests on 35 oxides of early transition metals to which it gave over 4 eV, HSE06's gap was always wider than the measured one, mostly an edge of absorption, by 1.0 eV on average."}}, "run_times": {"this_property": ["HSE06 single point with band energies, 2 runs (20 atoms): 17 s (25 k-points, bands at 2 k-points) and 25 s (32 k-points, bands at 4 k-points) on 16 vCPUs (AMD EPYC).", "HSE06+SOC single point with band energies (20 atoms, 25 k-points, bands at 2 k-points): 3.0 min on 16 vCPUs (AMD EPYC).", "Together these used 59 vCPU-minutes."]}}